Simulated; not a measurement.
{"formula": "Cs2K5O2Br3", "space_group": "I4/mmm", "property": "spin–orbit splittings at the band edges", "method": {"name": "r²SCAN with spin–orbit coupling", "program": "dft", "known_error": "In our tests on 11 semiconductors with no atom heavier than tellurium, r²SCAN's split-off energies were typically 5% under the measured ones (in Carrier and Wei, arXiv:cond-mat/0403409), while its gaps are usually too narrow, and its spin splittings have had only one test against measurement (Sakano et al., arXiv:1205.3005)."}, "notes": ["The bands, and so the gap, were made self-consistent with spin–orbit coupling, with no atom moved.", "The crystal has an inversion, which with time reversal keeps every level twofold, so no band's spins are split.", "The remaining notes are on the crystal's structure and ground state.", "The gap in r²SCAN+rVV10 is typically 20 to 30% too narrow, by our tests."], "structure": {"cell": {"a": 5.203, "c": 27.815}, "sites": [["Cs", "4e", 0, 0, 0.191], ["K", "2a", 0, 0, 0], ["K", "8g", 0, 0.5, 0.0909], ["O", "4e", 0, 0, 0.0933], ["Br", "2b", 0, 0, 0.5], ["Br", "4e", 0, 0, 0.3284]], "relaxed_in": "r²SCAN+rVV10", "starting_structure": "a calculated one from the Alexandria database"}, "values": {"r²SCAN_gap_without_the_coupling_eV": 1.63, "r²SCAN_gap_with_the_coupling_eV": 1.63, "valence_top_at": "Γ", "conduction_bottom_at": "Γ", "valence_spin_splitting_meV": 0, "valence_spin_splitting_coefficient_α_eV_Å": 0, "conduction_spin_splitting_meV": 0, "conduction_spin_splitting_coefficient_α_eV_Å": 0}, "ground_state": {"method": "r²SCAN+rVV10", "program": "dft", "energy_above_hull_meV_per_atom": 0, "magnetic_order": "none"}, "notes_on_the_results": {"notes": ["Without the coupling, neither edge is a threefold level that lies clear of the other bands, so no split-off energy is given."]}, "run_times": {"this_property": ["r²SCAN single point, 2 runs (12 atoms): 7 s (25 k-points) and 12 s (100 k-points) on 4 vCPUs (Intel Xeon 6975P-C).", "r²SCAN single point with band energies (12 atoms, 25 k-points, bands at 29 k-points): 3 s on one H100 GPU.", "r²SCAN single point with band energies (12 atoms, 25 k-points, bands at 3 k-points): 7 s on 4 vCPUs (Intel Xeon 6975P-C).", "r²SCAN+SOC single point with band energies (12 atoms, 25 k-points, with a search for the band edges over many further k-points): 9 s on 16 vCPUs (Intel Xeon).", "Together these used 4.1 vCPU-minutes and 3 s of an H100."]}}